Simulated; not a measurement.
{"formula": "CsYGeCl6", "space_group": "P312", "property": "spin–orbit splittings at the band edges", "method": {"name": "r²SCAN with spin–orbit coupling", "program": "dft", "known_error": "In our tests on 11 semiconductors with no atom heavier than tellurium, r²SCAN's split-off energies were typically 5% under the measured ones (in Carrier and Wei, arXiv:cond-mat/0403409), while its gaps are usually too narrow, and its spin splittings have had only one test against measurement (Sakano et al., arXiv:1205.3005)."}, "notes": ["The bands, and so the gap, were made self-consistent with spin–orbit coupling, with no atom moved.", "Coordinates of k are in the reciprocal axes of the conventional cell.", "The remaining notes are on the crystal's structure and ground state.", "The gap of a halide in r²SCAN+rVV10 is typically 25 to 35% too narrow, by our tests."], "values": {"r²SCAN_gap_without_the_coupling_eV": 4.34, "r²SCAN_gap_with_the_coupling_eV": 4.27, "valence_top_at": "H", "conduction_bottom_at": "near k = (0.67, −0.33, 0.25)", "valence_spin_splitting_meV": 12, "conduction_spin_splitting_meV": 97}, "structure": {"cell": {"a": 6.913, "c": 7.523}, "sites": [["Cs", "1a", 0, 0, 0], ["Y", "1d", "1/3", "2/3", 0.5], ["Ge", "1f", "2/3", "1/3", 0.5], ["Cl", "6l", 0.0023, 0.3766, 0.2983]], "relaxed_in": "r²SCAN+rVV10", "starting_structure": "a calculated one from the Alexandria database"}, "ground_state": {"method": "r²SCAN+rVV10", "program": "dft", "energy_above_hull_meV_per_atom": 63, "magnetic_order": "none"}, "notes_on_the_results": {"notes": ["Without the coupling, neither edge is a threefold level that lies clear of the other bands, so no split-off energy is given.", "Spins at the valence edge: the band's two branches lie 12 meV apart, with their spins along [0 0 1]. The edge is a valley away from the k-points at which time reversal makes them meet, so it has no linear coefficient.", "Spins at the conduction edge: the band's two branches lie 97 meV apart, with their spins along [0 0 1]. The edge is a valley away from the k-points at which time reversal makes them meet, so it has no linear coefficient. Of such points the band comes nearest to the edge at M, 181 meV higher, near which its branches part by 2αk, with α of 0.49 eV Å roughly along [0 3 −1] and next to nothing across it."]}, "run_times": {"this_property": ["r²SCAN single point, 2 runs (9 atoms): 12 s (48 k-points) and 21 s (150 k-points) on 4 vCPUs (Intel Xeon).", "r²SCAN single point with band energies, 3 runs (9 atoms, 48 k-points): from 18 s (bands at 13 k-points) to 29 s (bands at 35 k-points) on 4 vCPUs (Intel Xeon), summing to 66 s.", "r²SCAN+SOC single point with band energies (9 atoms, 48 k-points, with a search for the band edges over many further k-points): 14 s on 16 vCPUs (AMD EPYC).", "Together these used 10 vCPU-minutes."]}}